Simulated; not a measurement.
{"formula": "LaBi3Mn8O20", "space_group": "Pm", "property": "band gap and magnetic moments under pressure", "method": {"name": "r²SCAN+U (U = 1.7 eV on Mn), from cells of slightly less and more volume with the shape and atoms relaxed, at 0 K", "program": "dft", "known_error": "In our tests of r²SCAN on nine mostly stiff crystals without moments, the gap's dE/d ln V was on average 1.0 eV from the measured one and its dE/dP 7 meV per GPa, though a soft crystal's error per GPa can be many times that, and those tests say nothing of a magnet's slopes."}, "notes": ["The slopes leave out spin–orbit coupling, which can change them.", "The remaining notes are on the crystal's structure and ground state.", "In our tests on oxides, the gap in r²SCAN with a U missed measured ones by 0.5 eV on average, and was about as often too wide as too narrow.", "r²SCAN+U can choose the wrong magnetic order, or give one to a crystal that really has none."], "caution": "Some of these results are doubtful; see the notes after them.", "structure": {"cell": {"a": 7.589, "b": 5.768, "c": 8.6, "beta": 90.13}, "sites": [["La", "1a", -0.0027, 0, -0.0003], ["Bi", "1a", 0.1985, 0, 0.502], ["Bi", "1a", 0.5063, 0, 0.1677], ["Bi", "1a", 0.6927, 0, 0.6623], ["Mn", "1b", 0.2694, 0.5, 0.1812], ["Mn", "1b", 0.4495, 0.5, 0.4821], ["Mn", "1b", 0.7613, 0.5, 0.9817], ["Mn", "1b", 0.9474, 0.5, 0.6824], ["Mn", "2c", 0.3573, 0.2589, 0.8337], ["Mn", "2c", 0.8572, 0.2595, 0.3335], ["O", "1a", 0.0095, 0, 0.2807], ["O", "1a", 0.2052, 0, 0.7756], ["O", "1a", 0.5122, 0, 0.8872], ["O", "1a", 0.7021, 0, 0.3877], ["O", "1b", 0.0042, 0.5, 0.2613], ["O", "1b", 0.2123, 0.5, 0.7641], ["O", "1b", 0.5057, 0.5, 0.9012], ["O", "1b", 0.7138, 0.5, 0.4037], ["O", "2c", 0.2549, 0.2525, 0.0347], ["O", "2c", 0.3588, 0.2838, 0.3325], ["O", "2c", 0.4671, 0.2526, 0.6314], ["O", "2c", 0.7487, 0.2503, 0.1308], ["O", "2c", 0.8535, 0.2851, 0.8315], ["O", "2c", 0.9692, 0.2536, 0.5332]], "relaxed_in": "r²SCAN+U (U = 1.7 eV on Mn)", "starting_structure": "a calculated one from the Materials Project"}, "values": {"gap_slope_with_pressure_meV_per_GPa": -2.8, "gap_slope_with_log_volume_eV": 0.4, "least_direct_gap_slope_with_log_volume_eV": -0.16, "log_moment_slope_with_log_volume": 0.31, "hydrostatic_bulk_modulus_GPa": 141}, "ground_state": {"method": "r²SCAN+U", "program": "dft", "energy_above_hull_meV_per_atom": 0, "band_gap_eV": 1.48, "band_gap_with_spin_orbit_eV": 1.43, "magnetic_order": "antiferromagnetic"}, "notes_on_the_results": {"notes": ["With 2% less and more volume (steps of 0.02 in ln V), and the shape and atoms relaxed, in the same magnetic order, the pressure changes by +3.00 and −2.65 GPa, which is a bulk modulus of 141 GPa. Each 1% of volume changes a by 0.63%, b by 0.23% and c by 0.14%, and the angles too.", "The r²SCAN+U gap changes by −7 meV when squeezed and by +9 meV when stretched, so dE/d ln V is 0.40 eV and dE/dP is −2.8 meV per GPa.", "The least direct gap changes by +4 meV when squeezed and by −2 meV when stretched, so its dE/d ln V is −0.16 eV and its dE/dP is 1.1 meV per GPa.", "The integral of the spin density's size, which is 0.93 μB per atom, changes by −0.61% when squeezed and by +0.62% when stretched, so d ln m/d ln V is 0.31.", "A slope of under 1 eV in the volume is within the method's error, so even its sign is unsure."]}, "run_times": {"this_property": ["r²SCAN+U relaxation in a fixed cell, 7 runs (64 atoms, 60 k-points, spin-polarised): from 4.2 min (3 steps) to 9.0 min (5 steps) on 16 vCPUs (AMD EPYC), summing to 53 min.", "r²SCAN+U single point with band energies, 3 runs (64 atoms, 60 k-points, bands at 32 k-points, spin-polarised): 1.8 to 2.6 min each on 16 vCPUs (AMD EPYC), summing to 6.8 min.", "Together these used 16 vCPU-hours."]}}